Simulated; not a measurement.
{"formula": "Ba2Ge", "space_group": "Pnma", "property": "point defect", "of": {"defect": "As on Ge's site"}, "method": {"name": "HSE06 supercell at one k-point, with the atoms held where r²SCAN left them after a search in PBEsol, and corrected for its size", "program": "VASP 6.6.1, with our DFT code for the band gap and the permittivities, and pydefect 0.10.1 for the correction", "known_error": "Twenty donors' levels were 0.13 eV from measured ones on average, but the eight deeper than 0.1 eV were 0.3 off and the worst 1.2."}, "notes": ["Only the nearest neighbours are listed, so longer bonds may be left out.", "A shallow level's depth isn't the hybrid's own, since the model takes its mass and permittivity from the study in r²SCAN."], "caution": "Some of these results are doubtful; see the notes after them.", "values": {"host_band_gap_eV": 0.31, "stable_charges": [1, 0], "further_charges_may_be_stable": true, "transition_levels": [{"charges": "+1/0", "above_valence_band_eV": 0.31, "below_conduction_band_eV": 0.0, "kind": "shallow donor"}]}, "structure": {"cell": {"a": 8.485, "b": 5.443, "c": 10.143}, "sites": [["Ba", "4c", 0.0173, 0.25, 0.1716], ["Ba", "4c", 0.1466, 0.25, 0.5846], ["Ge", "4c", 0.2491, 0.25, 0.9017]], "relaxed_in": "r²SCAN", "starting_structure": "a measured one from the Crystallography Open Database"}, "ground_state": {"method": "r²SCAN", "program": "our DFT code", "energy_above_hull_meV_per_atom": 0, "magnetic_order": "none"}, "notes_on_the_results": {"notes": ["Charges from +1 to −1 were calculated, in a supercell of 48 atoms whose images lie 13.2 Å apart. There, at one mean-value k-point, away from Γ, VASP relaxed ten defect structures with PBEsol, and then, with r²SCAN, the best at each charge that the defect held. A relaxation stops, often at its first step in the second functional, once it is predicted to gain under 4 meV more in the first or 8 meV in the second, and that gain is counted. One that runs out of steps may have up to 50 meV left. The size correction (after Kumagai and Oba) uses a static permittivity of 25 to 38 by axis, from our DFT code's perturbation theory with r²SCAN. That functional gives this crystal a direct gap of only 0.19 eV, so the permittivity is a rough one, from a coarse k-mesh that avoids the points of high symmetry.", "VASP then ran HSE06 on two of the defect's structures and on the perfect cell, with the atoms held. Those are the states that were stable in r²SCAN or might become so, and the hybrid hasn't tested any other charge. The valence-band top is the perfect cell's highest level, moved by r²SCAN's step from its k-point to the true top, and the gap of 0.3 eV is HSE06's by our DFT code.", "As the Fermi level rises through the gap, the defect's charge goes from +1 to 0. (+1/0) is shallow: no deeper state of its electron was found, and a hydrogen-like model with a calculated band mass of 0.28 free-electron masses binds it by under 0.01 eV. No negative state was found to be stable in the gap.", "Counting from the valence-band top, the study from r²SCAN's energies, in the same gap, has (+1/0) shallow, under 0.01 eV from the conduction-band bottom by a hydrogen-like model.", "At a charge of +1, it has 7 Ba at 3.32 to 3.64 Å, where Ge had 7 Ba at 3.33 to 3.61 Å.", "In HSE06 some of the charge is in a band at a charge of 0, so that state is left out.", "At a charge of −1 the extra electrons spread widely from each of the search's usual starting structures that settled in PBEsol, whose conduction band lies too low. So four distorted starting structures were relaxed again at a k-point where that band lies 0.28 eV higher. None gave a settled structure with those electrons localised in the gap. A DX centre isn't ruled out.", "These further numbers aren't settled. A state at a charge of 0 isn't counted, since some of the charge is in a band. If it is counted, then by HSE06's own states, at +1 and 0, (+1/0) lies 0.30 eV inside the conduction band. The energy of so spread an electron depends on the cell. At its one k-point, the perfect crystal's lowest empty level lies 0.45 eV above the conduction-band bottom, and the electron gains up to 0.07 eV by exchange with itself.", "The remaining notes are on the crystal's structure and ground state.", "In r²SCAN, a gap as narrow as this crystal's is often half the real one, or less."]}, "run_times": {"this_property": ["Our DFT code, r²SCAN single point, 2 runs (12 atoms): 12 s (24 k-points) and 19 s (90 k-points) on 4 vCPUs (AMD EPYC).", "Our DFT code, HSE06 single point with band energies, 2 runs (12 atoms, 32 k-points): 1.9 min (bands at 2 k-points) and 2.0 min (bands at 4 k-points) on 32 vCPUs (AMD EPYC).", "Our DFT code, r²SCAN single point with band energies (12 atoms, 54 k-points, bands at 4 k-points): 17 s on 4 vCPUs (AMD EPYC).", "Our DFT code, r²SCAN DFPT permittivity and Born charges with their ground state (12 atoms, 24 k-points): 3.1 min on 16 vCPUs (AMD EPYC).", "Our DFT code, r²SCAN DFPT Γ-point phonons with their ground state (12 atoms, 24 k-points): 9.8 min on 16 vCPUs (AMD EPYC).", "pydefect, finite-size charge corrections, 10 runs: 2 s each on 4 vCPUs (AMD EPYC), summing to 20 s.", "Its runs, timed or not, include those on the perfect crystal, and the semilocal search for the defect's structures."]}}